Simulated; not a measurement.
{"formula": "UHfN2", "space_group": "R-3m", "property": "Bader charges", "method": {"name": "r²SCAN, with Bader's analysis of the density", "program": "our DFT code", "known_error": "In our tests on over 100 crystals, our DFT code's and VASP's mean charges of an element differed by 0.01 e in the median, and by about 0.3 e at most, in perchlorates, where our DFT code's match a calculation with all the electrons."}, "notes": ["A Bader charge is not an oxidation state: in a salt it's usually smaller, and in an alloy it also counts how the atoms share the space.", "Our own script averages the atoms' charges, and gives any maximum of the density on a bond between two like atoms of a non-metal or metalloid to those atoms.", "Electrons between the atoms, as in an electride, count as an atom's unless the density has a maximum there.", "The values leave out spin–orbit coupling.", "The remaining notes are on the crystal's structure and ground state.", "A partly filled 5f shell has several states in r²SCAN, and a calculation can end in one that is up to 0.1 eV per atom above the lowest, with another gap and another ranking of the magnetic orders. In our tests, r²SCAN's volumes for metals with moments on uranium ran from 4% too small to 7% too large. In our tests against measurement, r²SCAN bound U₂N₃ too strongly, by 0.12 to 0.15 eV per atom, though it had UN's formation energy right.", "DFT can miss strong correlation in the 5f bands of uranium, so the real states at the Fermi level may be quite different.", "r²SCAN can give a metal moments that are too large, or that the real one lacks, and can choose the wrong order."], "caution": "The crystal's structure or ground state is in some doubt; see the notes after the results.", "values": {"mean_charges_e": {"U": 1.5, "Hf": 2.19, "N": -1.84}, "mean_basin_volumes_Å3": {"U": 17.9, "Hf": 10.8, "N": 11.8}}, "structure": {"cell": {"a": 3.246, "c": 17.198}, "sites": [["U", "3a", 0, 0, 0], ["Hf", "3b", 0, 0, 0.5], ["N", "6c", 0, 0, 0.2384]], "relaxed_in": "r²SCAN", "starting_structure": "a calculated one from the Materials Project"}, "ground_state": {"method": "r²SCAN", "program": "our DFT code", "energy_above_hull_meV_per_atom": 0, "magnetic_order": "ferromagnetic", "kind_of_order_is_decided_in_this_method": false}, "notes_on_the_results": {"notes": ["The remaining notes are on the crystal's structure and ground state.", "The ground state's moments on uranium are the spins alone, without the orbital moments that spin–orbit coupling brings. The real moments on uranium, and their order, may be quite different, and in many such metals they vanish.", "The magnetic order is undecided, since the lowest states are too close to rank with confidence.", "Spin–orbit coupling takes the ground state's density of states at the Fermi level from 0.33 to 0.40 per eV per atom."]}, "run_times": {"this_property": ["Our DFT code, r²SCAN single point with Bader charges (4 atoms, 4,000 k-points, spin-polarised): 2.7 min on 4 vCPUs (Intel Xeon)."]}}